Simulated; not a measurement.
{"formula": "Ba3Ti3O8", "space_group": "P-1", "property": "vacancy", "of": {"defect": "Ba vacancy", "site": ["Ba", "2i", 0.3364, 0.3288, 0.6694], "charge": 0}, "method": {"name": "r²SCAN+U (U = 1.4 eV on Ti) supercell, relaxed in a fixed cell", "program": "dft", "known_error": ""}, "notes": ["It is in an antiferromagnetic supercell of 112 atoms that repeats every 11.6 Å.", "In the compound the chemical potential of Ba is at most its element's, and wherever it is lower, the vacancy costs less by as much.", "Only the neutral defect was calculated, though in a crystal with a gap a charged one may cost less.", "An element's sites are numbered in the order in which the structure lists them.", "The remaining notes are on the crystal's structure and ground state.", "r²SCAN+U can choose the wrong magnetic order, or give one to a crystal that really has none.", "A U can give moments to a compound with one d electron that really has none, as it does the metal SrVO₃, and VO₂, whose ions really pair.", "With a U, an order of the d orbitals can distort a crystal far more than it really does."], "caution": "The crystal's structure or ground state is in some doubt; see the notes after the results.", "structure": {"cell": {"a": 5.642, "b": 5.744, "c": 6.998, "alpha": 87.88, "beta": 89.24, "gamma": 61.1}, "sites": [["Ba", "1a", 0, 0, 0], ["Ba", "2i", 0.3364, 0.3288, 0.6694], ["Ti", "1b", 0, 0, 0.5], ["Ti", "2i", 0.3194, 0.3631, 0.1847], ["O", "1c", 0, 0.5, 0], ["O", "1e", 0.5, 0.5, 0], ["O", "2i", 0.1682, 0.6586, 0.335], ["O", "2i", 0.1685, 0.161, 0.3252], ["O", "2i", 0.3476, 0.8353, 0.6795]], "relaxed_in": "r²SCAN+U (U = 1.4 eV on Ti)", "starting_structure": "a calculated one from the Materials Project"}, "values": {"formation_energy_with_its_atom_put_in_its_element_eV": 3.5, "element_as": "bcc Ba (space group Im-3m)", "change_of_net_moment_muB": 2.0}, "ground_state": {"method": "r²SCAN+U", "program": "dft", "energy_above_hull_meV_per_atom": 23, "magnetic_order": "antiferromagnetic"}, "notes_on_the_results": {"notes": ["Of the sites that DFT relaxed, the cheapest is Ba2.", "Relaxing moves the nearest atoms: 11 O by 0.01 to 0.15 Å outwards.", "The crystal's gap in r²SCAN+U is 0.36 eV, and the vacancy leaves no level deep in it, and no free electrons or holes.", "If Ba's charge in the crystal is +2, as was assumed, its vacancy leaves two holes. A U can hold them on single atoms, so relaxations were started with them on chosen atoms, and with none chosen. In the lowest, no single atom with a U takes up much of them. Of the three starts, one ended in that state. The start on 2 Ti at 3.5 Å ended with them partly on 1 Ti at 3.5 Å, 0.14 eV higher. The start on 1 Ti at 3.5 Å and 1 Ti at 6.8 Å ended with them on 1 Ti at 3.5 Å and 1 Ti at 6.8 Å, 0.41 eV higher, and with a net moment of 2.0 μB in the cell against the lowest's 0.0. No start put a lone hole on a single anion. Other placements may be lower.", "A learned potential (PET-OMat) gave DFT its first guesses, and found no other low minimum by pushing the atoms around this vacancy. Two further starting structures for DFT, on one of the sites, had a new bond between two of the vacancy's anions. Those gave no clearly lower form. Also relaxed: Ba1, 0.08 eV higher (its largest move is O's 0.13 Å).", "The remaining notes are on the crystal's structure and ground state.", "The crystal's relaxation began in space group C2/m with 14 atoms in the primitive cell, and didn't keep that symmetry.", "The lowest calculated mixture of competing phases rests on the fitted energy of Ti, with which that metal's compounds are usually off by 0.1 eV for each of its atoms, and seldom by over 0.3. Alloys and other metal-rich compounds of Ti are left out in r²SCAN+U, and one of them might lower the mixture."]}, "run_times": {"this_property": ["The learned potential PET-OMat, relaxations of a supercell with a vacancy (111 atoms, 2 defect positions): 51 s on 16 vCPUs (AMD EPYC).", "r²SCAN+U relaxation in a fixed cell, 13 runs (8 k-points, spin-polarised): from 3.5 min (112 atoms, 7 steps) to 16 min (111 atoms, 14 steps) on 16 vCPUs (AMD EPYC), summing to 2.0 h.", "r²SCAN+U single point, 6 runs (spin-polarised): from 19 s (28 atoms, 32 k-points) to 10 min (111 atoms, 36 k-points) on 16 vCPUs (AMD EPYC), summing to 39 min.", "Together these used 42 vCPU-hours.", "Its runs, timed or not, include those on the perfect crystal, but not any shared ones behind its element's energy."]}}